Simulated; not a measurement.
{"formula": "La3Zn2Al9", "space_group": "Immm", "property": "plasma frequency and Fermi velocity", "method": {"name": "r²SCAN", "program": "The DFT code and BoltzTraP2 26.3.1", "known_error": "In our tests on 28 metals, its plasma frequencies missed the measured ones by 13% in the median and were mostly too high, most of all in the magnets Fe and FeSn, at 1.7 and 2.6 times the measured."}, "notes": ["BoltzTraP2 interpolated the bands from 5940 irreducible k-points. The sums over the Fermi surface are at 300 K, without spin–orbit coupling. The plasma frequency is Drude's, unscreened. All electrons are taken to have one mean free path λ, which isn't calculated. Correlations that make electrons heavier are left out."], "structure": {"cell": {"a": 4.415, "b": 10.195, "c": 12.873}, "sites": [["La", "2a", 0, 0, 0], ["La", "4i", 0, 0, 0.3167], ["Zn", "4h", 0, 0.2206, 0.5], ["Al", "2d", 0.5, 0, 0.5], ["Al", "8l", 0, 0.2756, 0.1328], ["Al", "8l", 0, 0.3675, 0.3364]], "relaxed_in": "r²SCAN", "starting_structure": "a calculated one from the Alexandria database"}, "values": {"plasma_frequency_eV": 3.59, "rms_fermi_velocity_1e5_m_per_s": 6.05, "resistivity_times_mean_free_path_1e-16_ohm_m2": 25.3, "lowest_plasma_frequency_eV": 3.4, "highest_plasma_frequency_eV": 3.88, "resistivity_times_mean_free_path_along_best_axis_1e-16_ohm_m2": 23.3, "resistivity_times_mean_free_path_along_worst_axis_1e-16_ohm_m2": 27.0}, "ground_state": {"method": "r²SCAN", "program": "dft", "energy_above_hull_meV_per_atom": 58, "magnetic_order": "none"}, "notes_on_the_results": {"notes": ["The plasma frequency is 3.88 eV along c, 3.49 along b and 3.40 along a, with a root mean square of 3.59. On their own k-mesh, these sums have 0.28 states per eV and atom at the Fermi level.", "The resistivity times λ is 23.3 × 10⁻¹⁶ Ω m² along c, 25.7 along b and 27.0 along a, with a harmonic mean of 25.3."]}, "run_times": {"this_property": ["r²SCAN single point with band energies, 14 runs (14 atoms, 160 k-points): from 8 s (bands at 54 k-points) to 50 s (bands at 1,980 k-points) on 16 vCPUs, summing to 6.2 min.", "BoltzTraP2, band interpolation and Boltzmann transport, 5 runs (14 atoms): from 4 s (6 bands, 54 irreducible k-points) to 24 s (7 bands, 2,236 irreducible k-points) on 4 vCPUs (AMD EPYC), summing to 44 s.", "BoltzTraP2, band interpolation and Boltzmann transport (14 atoms, 7 bands, 5,940 irreducible k-points): 2.1 min on 32 vCPUs (AMD EPYC).", "Together these used 2.8 vCPU-hours."]}}